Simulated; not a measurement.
{"formula": "ZrSiS", "space_group": "P4/nmm", "property": "sound and Debye temperature", "units": {"Debye temperature": "K", "longitudinal speed of sound": "km/s", "transverse speed of sound": "km/s"}, "notes": ["The starting structure is a measured one from the Crystallography Open Database, with 6 atoms in the primitive cell.", "A method without structure_from relaxed the crystal itself. Its time sums all of its runs on this crystal, with any search of magnetic orders. A method with structure_from starts from that ground state, whose runs its time leaves out, and so does one with relaxed_again_from, which then relaxes the crystal by its own method. Runs on elements and free atoms, which many crystals share, are mostly left out too. Machines differ, so like runs' times can differ severalfold. K-points are counted before symmetry."], "calculated": {"the local density approximation": [{"method": "LDA, from the elastic constants", "program": "our DFT code", "structure_from": "LDA", "calculation": "Christoffel's equation for sound", "values": {"longitudinal speed of sound": 7.42, "transverse speed of sound": 4.44, "Debye temperature": 575}, "vCPU_hours": 0.39, "longest_run": "Our DFT code, LDA relaxation in a fixed cell for the elastic constants (6 atoms, 3,249 k-points, 5 steps): 33 s on 16 vCPUs (AMD EPYC)"}], "GGAs": [{"method": "BLYP, from the elastic constants", "program": "our DFT code", "structure_from": "BLYP", "calculation": "Christoffel's equation for sound", "values": {"longitudinal speed of sound": 6.58, "transverse speed of sound": 3.93, "Debye temperature": 489}, "vCPU_hours": 0.64, "longest_run": "Our DFT code, BLYP relaxation in a fixed cell for the elastic constants (6 atoms, 2,888 k-points, 6 steps): 57 s on 16 vCPUs (Intel Xeon)"}, {"method": "PBE, from the elastic constants", "program": "our DFT code", "structure_from": "PBE", "calculation": "Christoffel's equation for sound", "values": {"longitudinal speed of sound": 7.06, "transverse speed of sound": 4.24, "Debye temperature": 538}, "vCPU_hours": 0.56, "longest_run": "Our DFT code, PBE relaxation in a fixed cell for the elastic constants (6 atoms, 3,249 k-points, 5 steps): 63 s on 16 vCPUs (Intel Xeon)"}, {"method": "PBEsol, from the elastic constants", "program": "our DFT code", "structure_from": "PBEsol", "calculation": "Christoffel's equation for sound", "values": {"longitudinal speed of sound": 7.31, "transverse speed of sound": 4.38, "Debye temperature": 564}, "vCPU_hours": 0.5, "longest_run": "Our DFT code, PBEsol relaxation in a fixed cell for the elastic constants (6 atoms, 3,249 k-points, 5 steps): 41 s on 16 vCPUs (AMD EPYC)"}, {"method": "revPBE, from the elastic constants", "program": "our DFT code", "structure_from": "revPBE", "calculation": "Christoffel's equation for sound", "values": {"longitudinal speed of sound": 6.93, "transverse speed of sound": 4.17, "Debye temperature": 526}, "vCPU_hours": 0.43, "longest_run": "Our DFT code, revPBE relaxation in a fixed cell for the elastic constants (6 atoms, 3,249 k-points, 5 steps): 28 s on 16 vCPUs (AMD EPYC)"}, {"method": "RPBE, from the elastic constants", "program": "our DFT code", "structure_from": "RPBE", "calculation": "Christoffel's equation for sound", "values": {"longitudinal speed of sound": 6.86, "transverse speed of sound": 4.13, "Debye temperature": 520}, "vCPU_hours": 0.63, "longest_run": "Our DFT code, RPBE relaxation in a fixed cell for the elastic constants (6 atoms, 3,249 k-points, 5 steps): 70 s on 16 vCPUs (Intel Xeon)"}], "GGAs with dispersion forces": [{"method": "BEEF-vdW, from the elastic constants", "program": "VASP 6.6.1", "structure_from": "BEEF-vdW", "calculation": "Christoffel's equation for sound", "values": {"longitudinal speed of sound": 6.99, "transverse speed of sound": 4.22, "Debye temperature": 533}}, {"method": "optB86b-vdW, from the elastic constants", "program": "VASP 6.6.1", "structure_from": "optB86b-vdW", "calculation": "Christoffel's equation for sound", "values": {"longitudinal speed of sound": 7.25, "transverse speed of sound": 4.36, "Debye temperature": 557}}, {"method": "optB88-vdW, from the elastic constants", "program": "VASP 6.6.1", "structure_from": "optB88-vdW", "calculation": "Christoffel's equation for sound", "values": {"longitudinal speed of sound": 7.14, "transverse speed of sound": 4.29, "Debye temperature": 545}}, {"method": "PBE+D3, from the elastic constants", "program": "our DFT code", "structure_from": "PBE+D3", "calculation": "Christoffel's equation for sound", "values": {"longitudinal speed of sound": 7.32, "transverse speed of sound": 4.41, "Debye temperature": 567}, "vCPU_hours": 0.36, "longest_run": "Our DFT code, PBE+D3 relaxation in a fixed cell for the elastic constants (6 atoms, 3,249 k-points, 5 steps): 31 s on 16 vCPUs (AMD EPYC)"}, {"method": "rev-vdW-DF2, from the elastic constants", "program": "VASP 6.6.1", "structure_from": "rev-vdW-DF2", "calculation": "Christoffel's equation for sound", "values": {"longitudinal speed of sound": 7.24, "transverse speed of sound": 4.36, "Debye temperature": 557}}, {"method": "revPBE+D3, from the elastic constants", "program": "our DFT code", "structure_from": "revPBE+D3", "calculation": "Christoffel's equation for sound", "values": {"longitudinal speed of sound": 7.42, "transverse speed of sound": 4.5, "Debye temperature": 582}, "vCPU_hours": 0.47, "longest_run": "Our DFT code, revPBE+D3 relaxation in a fixed cell for the elastic constants (6 atoms, 3,249 k-points, 4 steps): 34 s on 16 vCPUs (Intel Xeon)"}, {"method": "rVV10, from the elastic constants", "program": "VASP 6.6.1", "structure_from": "rVV10", "calculation": "Christoffel's equation for sound", "values": {"longitudinal speed of sound": 7.01, "transverse speed of sound": 4.2, "Debye temperature": 529}}, {"method": "vdW-DF-cx, from the elastic constants", "program": "VASP 6.6.1", "structure_from": "vdW-DF-cx", "calculation": "Christoffel's equation for sound", "values": {"longitudinal speed of sound": 7.33, "transverse speed of sound": 4.4, "Debye temperature": 565}}, {"method": "vdW-DF2, from the elastic constants", "program": "VASP 6.6.1", "structure_from": "vdW-DF2", "calculation": "Christoffel's equation for sound", "values": {"longitudinal speed of sound": 6.58, "transverse speed of sound": 3.94, "Debye temperature": 487}}, {"method": "vdW-DF3-opt2, from the elastic constants", "program": "VASP 6.6.1", "structure_from": "vdW-DF3-opt2", "calculation": "Christoffel's equation for sound", "values": {"longitudinal speed of sound": 7.27, "transverse speed of sound": 4.38, "Debye temperature": 559}}], "meta-GGAs": [{"method": "LAK, from the elastic constants", "program": "VASP 6.6.1", "structure_from": "LAK", "calculation": "Christoffel's equation for sound", "values": {"longitudinal speed of sound": 7.11, "transverse speed of sound": 4.3, "Debye temperature": 539}}, {"method": "MS2, from the elastic constants", "program": "VASP 6.6.1", "structure_from": "MS2", "calculation": "Christoffel's equation for sound", "values": {"longitudinal speed of sound": 7.37, "transverse speed of sound": 4.45, "Debye temperature": 569}}, {"method": "OFR2, from the elastic constants", "program": "VASP 6.6.1", "structure_from": "OFR2", "calculation": "Christoffel's equation for sound", "values": {"longitudinal speed of sound": 7.36, "transverse speed of sound": 4.44, "Debye temperature": 568}}, {"method": "revTPSS, from the elastic constants", "program": "VASP 6.6.1", "structure_from": "revTPSS", "calculation": "Christoffel's equation for sound", "values": {"longitudinal speed of sound": 7.32, "transverse speed of sound": 4.42, "Debye temperature": 565}}, {"method": "r²SCAN+D3, from the elastic constants", "program": "our DFT code", "structure_from": "r²SCAN+D3", "calculation": "Christoffel's equation for sound", "values": {"longitudinal speed of sound": 7.4, "transverse speed of sound": 4.48, "Debye temperature": 572}, "vCPU_hours": 1.0, "longest_run": "Our DFT code, r²SCAN+D3 relaxation in a fixed cell for the elastic constants (6 atoms, 3,249 k-points, 5 steps): 92 s on 16 vCPUs (Intel Xeon)"}, {"method": "r²SCAN+D4, from the elastic constants", "program": "our DFT code", "structure_from": "r²SCAN+D4", "calculation": "Christoffel's equation for sound", "values": {"longitudinal speed of sound": 7.34, "transverse speed of sound": 4.43, "Debye temperature": 565}, "vCPU_hours": 1.5, "longest_run": "Our DFT code, r²SCAN+D4 relaxation in a fixed cell for the elastic constants (6 atoms, 3,249 k-points, 5 steps): 2.5 min on 16 vCPUs (Intel Xeon)"}, {"method": "r²SCAN+rVV10, from the elastic constants", "program": "our DFT code", "structure_from": "r²SCAN+rVV10", "calculation": "Christoffel's equation for sound", "values": {"longitudinal speed of sound": 7.36, "transverse speed of sound": 4.44, "Debye temperature": 567}, "vCPU_hours": 0.88, "longest_run": "Our DFT code, r²SCAN+rVV10 relaxation in a fixed cell for the elastic constants (6 atoms, 3,249 k-points, 5 steps): 68 s on 16 vCPUs (Intel Xeon)"}, {"method": "r²SCAN, from the elastic constants", "program": "our DFT code", "structure_from": "r²SCAN", "calculation": "Christoffel's equation for sound", "values": {"longitudinal speed of sound": 7.26, "transverse speed of sound": 4.38, "Debye temperature": 557}, "vCPU_hours": 0.95, "longest_run": "Our DFT code, r²SCAN relaxation in a fixed cell for the elastic constants (6 atoms, 3,249 k-points, 6 steps): 71 s on 16 vCPUs (AMD EPYC)"}, {"method": "r²SCAN, from the elastic constants", "program": "VASP 6.6.1", "structure_from": "r²SCAN", "calculation": "Christoffel's equation for sound", "values": {"longitudinal speed of sound": 7.28, "transverse speed of sound": 4.39, "Debye temperature": 559}}, {"method": "SCAN, from the elastic constants", "program": "VASP 6.6.1", "structure_from": "SCAN", "calculation": "Christoffel's equation for sound", "values": {"longitudinal speed of sound": 7.34, "transverse speed of sound": 4.42, "Debye temperature": 563}}], "hybrid functionals": [{"method": "B3LYP, from the polycrystal's moduli", "program": "our DFT code", "structure_from": "B3LYP", "calculation": "small strains in a hybrid", "caution": "Some of these results are doubtful; see the notes after them.", "values": {"Debye temperature": 542}, "vCPU_hours": 2.1, "longest_run": "Our DFT code, B3LYP relaxation in a fixed cell for the elastic constants (6 atoms, 147 k-points, 5 steps): 2.6 min on 16 vCPUs (Intel Xeon)", "notes_on_the_results": {"notes": ["Our DFT code strained the relaxed crystal in B3LYP. Its stresses aren't corrected for its coarse k-mesh, since r²SCAN may not hold this insulator's state."]}}, {"method": "HSE06+D3, from the polycrystal's moduli", "program": "our DFT code", "structure_from": "HSE06+D3", "calculation": "small strains in HSE06", "notes": ["Our DFT code strained the relaxed crystal in HSE06+D3. Its stresses are corrected for a coarse k-mesh by runs of r²SCAN+rVV10."], "values": {"Debye temperature": 608}, "vCPU_hours": 2.8, "longest_run": "Our DFT code, r²SCAN+rVV10 relaxation in a fixed cell for the elastic constants (6 atoms, 3,249 k-points, 5 steps): 97 s on 16 vCPUs (Intel Xeon)", "notes_on_the_results": {"notes": ["With 216 k-points on the coarse mesh in place of 128, the bulk and shear moduli are 155 and 114 GPa, and single strains' stiffnesses move by up to 2%."]}}, {"method": "HSE06, from the polycrystal's moduli", "program": "our DFT code", "structure_from": "HSE06", "calculation": "small strains in HSE06", "notes": ["Our DFT code strained the relaxed crystal in HSE06. Its stresses are corrected for a coarse k-mesh by runs of r²SCAN."], "values": {"Debye temperature": 580}, "vCPU_hours": 2.5, "longest_run": "Our DFT code, HSE06 relaxation in a fixed cell for the elastic constants (6 atoms, 147 k-points, 3 steps): 84 s on 16 vCPUs (Intel Xeon)", "notes_on_the_results": {"notes": ["With 144 k-points on the coarse mesh in place of 147, the bulk and shear moduli are 141 and 102 GPa, and single strains' stiffnesses move by up to 2%."]}}, {"method": "HSEsol, from the polycrystal's moduli", "program": "our DFT code", "structure_from": "HSEsol", "calculation": "small strains in a hybrid", "notes": ["Our DFT code strained the relaxed crystal in HSEsol. Its stresses are corrected for a coarse k-mesh by runs of r²SCAN."], "values": {"Debye temperature": 593}, "vCPU_hours": 3.2, "longest_run": "Our DFT code, HSEsol relaxation in a fixed cell for the elastic constants (6 atoms, 128 k-points, 3 steps): 1.9 min on 16 vCPUs (AMD EPYC)", "notes_on_the_results": {"notes": ["With 216 k-points on the coarse mesh in place of 128, the bulk and shear moduli are 150 and 107 GPa, and single strains' stiffnesses move by up to 2%."]}}, {"method": "PBE0, from the polycrystal's moduli", "program": "our DFT code", "structure_from": "PBE0", "calculation": "small strains in a hybrid", "notes": ["Our DFT code strained the relaxed crystal in PBE0. Its stresses aren't corrected for its coarse k-mesh, since r²SCAN may not hold this insulator's state."], "values": {"Debye temperature": 585}, "vCPU_hours": 1.3, "longest_run": "Our DFT code, PBE0 relaxation in a fixed cell for the elastic constants (6 atoms, 147 k-points, 5 steps): 94 s on 16 vCPUs (AMD EPYC)"}, {"method": "r²SCAN0, from the polycrystal's moduli", "program": "our DFT code", "structure_from": "r²SCAN0", "calculation": "small strains in a hybrid", "caution": "Some of these results are doubtful; see the notes after them.", "values": {"Debye temperature": 589}, "vCPU_hours": 2.4, "longest_run": "Our DFT code, r²SCAN0 relaxation in a fixed cell for the elastic constants (6 atoms, 147 k-points, 4 steps): 2.7 min on 16 vCPUs (AMD EPYC)", "notes_on_the_results": {"notes": ["Our DFT code strained the relaxed crystal in r²SCAN0. Its stresses aren't corrected for its coarse k-mesh, since r²SCAN may not hold this insulator's state."]}}, {"method": "r²SCANh, from the polycrystal's moduli", "program": "our DFT code", "structure_from": "r²SCANh", "calculation": "small strains in a hybrid", "notes": ["Our DFT code strained the relaxed crystal in r²SCANh. Its stresses are corrected for a coarse k-mesh by runs of r²SCAN.", "With unscreened exchange a metal's shear constants may be further off."], "values": {"Debye temperature": 576}, "vCPU_hours": 4.1, "longest_run": "Our DFT code, r²SCAN relaxation in a fixed cell for the elastic constants (6 atoms, 3,249 k-points, 5 steps): 2.2 min on 16 vCPUs (Intel Xeon)", "notes_on_the_results": {"notes": ["With 144 k-points on the coarse mesh in place of 147, the bulk and shear moduli are 138 and 99.6 GPa, and single strains' stiffnesses move by up to 2%."]}}]}, "without_a_value": [{"methods": ["Christoffel's equation for sound, on AM05 in VASP"], "why": "Our set-up doesn't run it: It has no ground state to start from. The electrons did not reach self-consistency."}]}